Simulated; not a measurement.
{"formula": "Zr3Fe", "space_group": "C2/m", "property": "shifts of the vibrations at Γ with pressure", "method": {"name": "harmonic modes at Γ, from force constants by displacements in r²SCAN, in cells with 2% less and more volume, with the shape and atoms relaxed, in the same magnetic order", "program": "The DFT code, with our own scripts for the modes and their slopes", "known_error": "In our only test on a metal, Sb, the slope was nearly twice the measured one, while in 14 insulators without moments, half of 62 measured slopes, all under 10 cm⁻¹ per GPa, were met within 0.4."}, "notes": ["A Grüneisen parameter is −d ln ν/d ln V, and a slope is that times the frequency over the bulk modulus, both at zero pressure and 0 K.", "In our tests, two codes' Grüneisen parameters differed by up to 0.15 for lines above 170 cm⁻¹, and mostly by up to 0.4 for those from 90 to 150, and none under 90 was compared. For a line near 90 cm⁻¹ that pressure softens fast, they were −5.9 and −4.4.", "In our tests on 20 non-magnetic metals in r²SCAN, 1.5 times the k-points along each axis changed the highest line's Grüneisen parameter by 3% or less in 18, and by 10 and 14% in the other two.", "The cell's angles change too, so the axes' changes needn't add up to the volume's.", "The k-points can move a metal's low modes far: in our tests a denser mesh raised one by half in one metal, and made a large imaginary one real in another.", "The remaining notes are on the crystal's structure and ground state.", "r²SCAN puts the magnetic metals Cr, Fe and Co too low in energy beside many of their compounds, so one that has been made can seem unstable, most of all where that element is among its competing phases.", "r²SCAN can give a metal moments that are too large, or that the real one lacks, and can choose the wrong order."], "caution": "Some of these results are doubtful; see the notes after them.", "structure": {"cell": {"a": 11.049, "b": 3.307, "c": 8.852, "beta": 91.86}, "sites": [["Zr", "4i", 0.0717, 0, 0.2599], ["Zr", "4i", 0.3594, 0, 0.4363], ["Zr", "4i", 0.3662, 0, 0.0535], ["Fe", "4i", 0.2381, 0, 0.7634]], "relaxed_in": "r²SCAN", "starting_structure": "a measured one from the Crystallography Open Database"}, "values": {"highest_mode_slope_cm-1_per_GPa": 2.7, "highest_mode_gruneisen_parameter": 1.3, "least_gruneisen_parameter_of_modes_from_50_cm-1": -0.7, "modes": [{"frequency_cm-1": 78, "symmetry": "Bg", "allowed_in": "Raman", "gruneisen_parameter": 0.1, "slope_cm-1_per_GPa": 0.1, "kinetic_energy_and_motion": "Zr 80%, Fe 20%"}, {"frequency_cm-1": 79, "symmetry": "Ag", "allowed_in": "Raman", "gruneisen_parameter": -0.7, "slope_cm-1_per_GPa": -0.5, "kinetic_energy_and_motion": "Zr 76%, Fe 24%"}, {"frequency_cm-1": 82, "symmetry": "Bu", "allowed_in": "infrared", "gruneisen_parameter": 1.6, "slope_cm-1_per_GPa": 1.3, "kinetic_energy_and_motion": "Zr 95%"}, {"frequency_cm-1": 91, "symmetry": "Ag", "allowed_in": "Raman", "gruneisen_parameter": 1.0, "slope_cm-1_per_GPa": 0.9, "kinetic_energy_and_motion": "Zr 77%, Fe 23%"}, {"frequency_cm-1": 99, "symmetry": "Au", "allowed_in": "infrared", "gruneisen_parameter": 0.9, "slope_cm-1_per_GPa": 0.9, "kinetic_energy_and_motion": "Zr 100%"}, {"frequency_cm-1": 112, "symmetry": "Bg", "allowed_in": "Raman", "gruneisen_parameter": 0.6, "slope_cm-1_per_GPa": 0.7, "kinetic_energy_and_motion": "Zr 94%"}, {"frequency_cm-1": 121, "symmetry": "Bg", "allowed_in": "Raman", "gruneisen_parameter": 0.5, "slope_cm-1_per_GPa": 0.6, "kinetic_energy_and_motion": "Zr 100%"}, {"frequency_cm-1": 125, "symmetry": "Ag", "allowed_in": "Raman", "gruneisen_parameter": 1.4, "slope_cm-1_per_GPa": 1.7, "kinetic_energy_and_motion": "Zr 94%"}, {"frequency_cm-1": 137, "symmetry": "Bu", "allowed_in": "infrared", "gruneisen_parameter": 1.9, "slope_cm-1_per_GPa": 2.6, "kinetic_energy_and_motion": "Zr 96%"}, {"frequency_cm-1": 139, "symmetry": "Ag", "allowed_in": "Raman", "gruneisen_parameter": 1.7, "slope_cm-1_per_GPa": 2.4, "kinetic_energy_and_motion": "Zr 79%, Fe 21%"}, {"frequency_cm-1": 147, "symmetry": "Bu", "allowed_in": "infrared", "gruneisen_parameter": 1.3, "slope_cm-1_per_GPa": 1.9, "kinetic_energy_and_motion": "Zr 87%"}, {"frequency_cm-1": 151, "symmetry": "Au", "allowed_in": "infrared", "gruneisen_parameter": 1.0, "slope_cm-1_per_GPa": 1.5, "kinetic_energy_and_motion": "Zr 100%"}, {"frequency_cm-1": 165, "symmetry": "Ag", "allowed_in": "Raman", "gruneisen_parameter": 2.1, "slope_cm-1_per_GPa": 3.5, "kinetic_energy_and_motion": "Zr 89%"}, {"frequency_cm-1": 165, "symmetry": "Bu", "allowed_in": "infrared", "gruneisen_parameter": 1.5, "slope_cm-1_per_GPa": 2.4, "kinetic_energy_and_motion": "Zr 98%"}, {"frequency_cm-1": 177, "symmetry": "Ag", "allowed_in": "Raman", "gruneisen_parameter": 1.06, "slope_cm-1_per_GPa": 1.9, "kinetic_energy_and_motion": "Zr 61%, Fe 39%"}, {"frequency_cm-1": 189, "symmetry": "Bu", "allowed_in": "infrared", "gruneisen_parameter": 0.89, "slope_cm-1_per_GPa": 1.7, "kinetic_energy_and_motion": "Fe 74%, Zr 26%"}, {"frequency_cm-1": 189, "symmetry": "Ag", "allowed_in": "Raman", "gruneisen_parameter": 1.22, "slope_cm-1_per_GPa": 2.3, "kinetic_energy_and_motion": "Zr 58%, Fe 42%"}, {"frequency_cm-1": 200, "symmetry": "Bu", "allowed_in": "infrared", "gruneisen_parameter": 1.79, "slope_cm-1_per_GPa": 3.6, "kinetic_energy_and_motion": "Fe 68%, Zr 32%"}, {"frequency_cm-1": 203, "symmetry": "Au", "allowed_in": "infrared", "gruneisen_parameter": 0.98, "slope_cm-1_per_GPa": 2.0, "kinetic_energy_and_motion": "Fe 83%, Zr 17%"}, {"frequency_cm-1": 206, "symmetry": "Bg", "allowed_in": "Raman", "gruneisen_parameter": 1.05, "slope_cm-1_per_GPa": 2.2, "kinetic_energy_and_motion": "Fe 74%, Zr 26%"}, {"frequency_cm-1": 208, "symmetry": "Ag", "allowed_in": "Raman", "gruneisen_parameter": 1.3, "slope_cm-1_per_GPa": 2.7, "kinetic_energy_and_motion": "Zr 66%, Fe 34%"}], "bulk_modulus_GPa": 99, "percent_change_of_axes_for_1_percent_of_volume": {"a": 0.35, "b": 0.36, "c": 0.29}}, "ground_state": {"method": "r²SCAN", "program": "dft", "energy_above_hull_meV_per_atom": 77, "magnetic_order": "antiferromagnetic"}, "notes_on_the_results": {"notes": ["If it's really a metal, free electrons largely hide the infrared lines.", "A separate calculation of its harmonic spectrum, by frozen waves, found no imaginary mode at its own wavevectors.", "The remaining notes are on the crystal's structure and ground state.", "The crystal's relaxation began in space group Cmcm with 8 atoms in the primitive cell, and didn't keep that symmetry.", "Against the structure on which the magnetic orders were first compared, the lowest one's relaxation strains the crystal by up to 1.6% and shifts atoms by up to 0.12 Å."]}, "run_times": {"this_property": ["r²SCAN relaxation in a fixed cell, 7 runs (16 atoms, 320 k-points, spin-polarised): from 40 s (1 step) to 2.5 min (4 steps) on 16 vCPUs, summing to 9.8 min.", "r²SCAN finite-difference Γ-point phonons with their ground state, 3 runs (16 atoms, 320 k-points, spin-polarised): 69 to 81 min each on 16 vCPUs (AMD EPYC), summing to 3.7 h.", "Together these used 62 vCPU-hours."]}}